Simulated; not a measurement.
{"film": "amorphous In–Ga–Zn oxide (In:Ga:Zn = 1:2:1)", "defect": "one added H", "method": "Plane-wave PAW DFT in VASP 6.6.1, with the potentials In_d, Ga_d_GW, Zn, O and H, at 450 eV, in a periodic amorphous cell of about 72 metal atoms, made self-consistent at the one k-point (¼, ¼, ¼). Each run begins with a rough one in PBEsol, which in a charged cell gives a BRMIX warning, as it starts from neutral atoms. Every run is a single point at a structure that r²SCAN relaxed in our DFT code, in a cell that a learned potential had quenched. A defect's structure is a minimum from a search about one site. It needn't be the lowest there, nor its charge the stable one. The cell has one defect for about 100 O, and a uniform background cancels any charge. Its O are matched to the perfect film's by the least movement, which also names any vacant site, and a distance from the defect is from the nearest of that site and its H. r²SCAN and LAK are meta-GGAs, and HSE06 is a screened hybrid. A shift is a core electron's binding energy, as XPS sees it, less its element's mean in the perfect cell. An initial-state shift has no hole, and is that of the depth of r²SCAN's 1s level, for the metals too. A shift with the hole comes from the cost in total energy of taking an electron from one atom's O 1s, In 3d, Ga 2p or Zn 2p shell and out of the cell, while the valence electrons relax, without spin, and the atoms and the other core electrons are held. That cost less the 1s level's depth is set against its mean over eight O, or two atoms of that metal, drawn at random from the perfect cell, and the difference is added to the initial-state shift. A defect's cell is aligned with the perfect one on the levels of the half of the atoms that lie furthest from the defect. The atoms described are any hydroxyl's O, the nearest metal to any H on metal and, where electrons are trapped, the nearby metal or pair of metals whose spheres gain most s electrons in r²SCAN. Beside an H, those must also match the metals that hold the electrons in our DFT code. If that leaves no O or no metal, the most changed one is added, which is that within 4 Å whose 1s level the defect moves most, up or down. In, Ga and Zn count as bonded to O within 2.65, 2.35 and 2.5 Å, and to H within 2.45, 2.2 and 2.25, and H to O within 1.3.", "film's_making": "The film is modelled by 8 cubic, periodic and stoichiometric cells of 171 atoms, with no surface and no hydrogen of their own. A learned potential cooled each from a melt, at 10 K/ps from 1,900 to 700 K, at no pressure. r²SCAN relaxed the cells to zero pressure, though a cube keeps a shear stress of about 1 GPa, and aged them: it put a vacancy (neutral, and +2) or a proton at each O, or a hydride beside each metal atom, relaxed, undid that and relaxed again, and kept any form that was over 0.04 eV lower with no O–O or metal–metal bond. A wider search can still find lower ones. A sputtered or ALD film isn't made so, and its structure may differ.", "known_errors": "An initial-state shift can have the wrong sign beside a defect: in our first 450 or so defects, r²SCAN's hole added 0.4 to 1.0 eV at a hydroxyl, and took 0.3 to 1.0 eV from a metal with trapped electrons, 0.2 ± 0.1 from a hydride's metal and 0.1 ± 0.2 from an O beside a vacancy. Beside a charged defect that was alone, with no free carriers, the shifts would be roughly 0.2 eV higher for each positive charge and lower for each negative one, which can be 100% of them, and that isn't added. The few drawn atoms leave the zero of the shifts with a hole unsure by about 0.04 eV, or 8% of a shift of 0.5 eV. In five defects' cells, a cutoff of 600 eV or four k-points moved r²SCAN's shifts by at most 0.01 eV, or 2% of their mean size. Between gases, such shifts were within about 5% of those of PySCF with all electrons, though each metal had only two or three gases. No larger cell was tried, and no second code has repeated a film.", "lab_check": "Against hydroxyls' measured O 1s shifts in eight crystalline hydroxides and oxyhydroxides, r²SCAN's were 14% (0.16 eV) off on average, mostly too small, which passes our bar of 25%. LAK's and HSE06's were 12% off. In amorphous InGaZnO₄, ZnGa₂O₄ and ZnAl₂O₄, seven separations of O 1s from a metal's line, less the same in that metal's own oxide, were 92% (0.23 eV) off in r²SCAN, which misses that bar, though the sources themselves scatter by 0.1 to 0.3 eV. The shifts of metal–metal bonds in GaSe and InSe had the right sign and were 33% too small, but are too few for a test. No shift at a vacancy or a hydride was checked.", "series": "XPS shifts: added H atoms in amorphous In–Ga–Zn oxide (In:Ga:Zn = 1:2:1)", "cell": {"name": "cell 3, site 106", "atoms_with_no_defect": "In18 Ga36 Zn18 O99", "side_Å": 12.83, "film's_density_g/cm³": 5.66}, "charge": "−1", "hydrogen_is": "a hydroxyl", "atoms_within_4_Å_of_the_defect_or_described_below,_by_their_numbers_in_this_cell,_xyz_in_Å": "H 171: 0.00 0.00 0.00; O 121: -0.79 0.24 -0.54; O 107: 1.36 -0.58 0.95; In 14: -0.66 2.30 -0.59; In 2: -2.39 -0.89 0.39; In 12: 0.95 -2.44 -0.35; O 106: -1.33 -0.72 2.26; O 72: -1.16 -2.48 -0.47; Ga 22: 0.43 -1.00 2.74; O 139: -1.12 2.25 1.58; In 4: 2.69 1.17 0.82; O 127: 1.49 2.66 -0.06; O 155: 1.80 -1.80 -2.19; O 102: 2.94 0.94 -1.35; O 100: 0.32 2.39 -2.54; Ga 25: -1.95 1.12 2.73; Zn 55: -1.94 -2.16 -2.30; Ga 35: 3.25 -0.83 -1.71; O 116: -3.38 -0.82 -1.50; O 163: -0.68 -1.31 -3.57; O 123: -3.48 0.66 1.62; O 130: -2.86 2.44 -1.02; Ga 42: 3.08 -1.72 1.69; Ga 21: 2.16 2.23 -2.39; O 126: 0.95 0.33 3.83; In 5: 1.35 -5.13 0.70", "about_this_form": ["A wider search in r²SCAN has since found a lower form at this site and charge.", "In r²SCAN this form's highest filled level lies over the conduction edge or within 0.3 eV of it, so in a larger cell the band may take its electrons.", "Its H is bonded as at charge +1, and metals nearby trap the two further electrons. Except in Ga-rich films with no In, such forms nearly always lie over their site's form at +1 in HSE06, even with the Fermi level at the conduction edge.", "The film doesn't go back once this defect is undone, so its changes include a lasting rearrangement."], "atoms": [{"line": "O 1s of atom 121", "is": "a hydroxyl's O", "neighbours_(and_how_many_O_each_metal_has)": "In at 2.06 Å (6 O), In at 2.17 Å (6 O); H at 0.985 Å", "from_the_defect_Å": 0.98, "in_the_perfect_film": "In at 2.05 Å (6 O), In at 2.10 Å (5 O), In at 2.19 Å (6 O), In at 2.28 Å (5 O)", "moved_from_there_Å": 0.66, "initial-state_shift_in_r²SCAN_eV": 0.0, "of_which_the_change_from_the_perfect_film_eV": 0.03, "shift_with_the_hole_eV": {"r²SCAN": 0.57, "LAK": 0.7, "HSE06": 0.56}}, {"line": "In 3d of atom 12", "is": "a metal with a share of the trapped electrons", "neighbours": "O at 2.11, 2.13, 2.31 and 2.50 Å; nearest metal In at 2.92 Å", "from_the_defect_Å": 2.64, "in_the_perfect_film": "O at 2.06, 2.10, 2.11, 2.25 and 2.25 Å; nearest metal Zn at 3.14 Å", "moved_from_there_Å": 1.79, "s_electrons_gained_in_r²SCAN": 0.18, "initial-state_shift_in_r²SCAN_eV": 0.27, "of_which_the_change_from_the_perfect_film_eV": 0.24, "shift_with_the_hole_eV": {"r²SCAN": -0.48, "LAK": -0.49, "HSE06": -0.57}}, {"line": "In 3d of atom 5", "is": "a metal with a share of the trapped electrons", "neighbours": "O at 2.06, 2.07, 2.26 and 2.32 Å; nearest metal In at 2.92 Å", "from_the_defect_Å": 5.35, "in_the_perfect_film": "O at 2.04, 2.09, 2.27, 2.28, 2.33 and 2.38 Å; nearest metal Ga at 2.94 Å", "moved_from_there_Å": 0.66, "s_electrons_gained_in_r²SCAN": 0.11, "initial-state_shift_in_r²SCAN_eV": 0.38, "of_which_the_change_from_the_perfect_film_eV": 0.17, "shift_with_the_hole_eV": {"r²SCAN": -0.24, "LAK": -0.29, "HSE06": -0.29}}], "other_atoms_within_4_Å": {"columns": "the atom (and its neighbours), its distance from the defect in Å, its initial-state shift in r²SCAN, and the change in that from the perfect film, in eV", "rows": ["O 107 (In2Ga2, was In2Ga) 1.76 -0.08 0.25", "In 14 (6 O) 2.47 -0.21 -0.04", "In 2 (6 O) 2.58 -0.27 -0.01", "O 106 (InGa2Zn) 2.72 0.02 -0.05", "O 72 (In3Zn) 2.78 -0.21 0.13", "Ga 22 (5 O, was 4 O) 2.95 -0.27 0.00", "O 139 (In2Ga) 2.96 -0.56 -0.19", "In 4 (6 O) 3.04 -0.29 0.17", "O 127 (In2Ga) 3.05 -0.31 -0.02", "O 155 (InGaZn) 3.36 -0.24 -0.09", "O 102 (InGa2) 3.37 -0.20 -0.10", "O 100 (InGa2) 3.50 -0.04 0.10", "Ga 25 (5 O) 3.54 0.09 -0.02", "Zn 55 (5 O) 3.71 -0.42 -0.07", "Ga 35 (4 O) 3.76 -0.29 -0.06", "O 116 (In2Zn2) 3.79 -0.01 0.10", "O 163 (GaZn2, was InGaZn) 3.86 -0.74 -0.20", "O 123 (In3Ga) 3.90 0.75 -0.01", "O 130 (In3Zn) 3.90 0.62 0.40", "Ga 42 (5 O, was 4 O) 3.91 0.08 -0.16", "Ga 21 (4 O) 3.92 -0.17 0.01", "O 126 (InGa2) 3.96 -0.46 -0.11"]}, "initial-state_shifts_in_r²SCAN_of_the_cell's_98_O_other_than_a_hydroxyl's": {"mean_change_from_the_perfect_film_of_the_13_within_4_Å_eV": 0.02, "greatest_eV": {"here": 1.08, "at_the_same_sites_in_the_perfect_film": 0.86}, "number_over_+0.8_eV": {"here": 1, "at_the_same_sites_in_the_perfect_film": 1}}, "rough_addition_to_the_shifts_beside_the_defect_if_it_were_alone,_with_no_background_or_free_carriers,_as_a_point_charge_in_the_film's_calculated_static_permittivity_eV": -0.22, "mean_seconds_for_one_hole_on_16_vCPUs,_with_the_last_two_starting_from_r²SCAN's_orbitals": {"the start in PBEsol": 301, "r²SCAN": 654, "LAK": 705, "HSE06": 3305}, "run_times": ["r²SCAN ground state, with core levels and field gradients, in VASP, 2 runs (171 to 172 atoms): 568 to 829 s each on 16 vCPUs (Intel Xeon).", "single points with a core hole in r²SCAN, then LAK, then HSE06, in VASP, 3 runs (172 atoms): 2,522 to 7,012 s each on 16 vCPUs (AMD EPYC, Intel Xeon).", "LAK ground state, with core levels and field gradients, in VASP (172 atoms): 827 s on 16 vCPUs (AMD EPYC).", "HSE06 ground state, with core levels and field gradients, in VASP (172 atoms): 2,812 s on 16 vCPUs (Intel Xeon)."]}